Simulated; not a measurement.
{"formula": "KTaH2Cl8", "space_group": "P-1", "property": "band gap", "method": {"name": "HSE06, without phonons or spin–orbit coupling, but for the values that name the coupling", "program": "dft", "known_error": "We have no test on such crystals, and in our tests on other compounds of early transition metals HSE06 was usually wider than the measured gap, mostly an edge of absorption, by 0.4 to 1.0 eV."}, "notes": ["HSE06's band edges were sought on its k-mesh, at points where the ground state's bands lie at or near their edges, and where its own levels pointed to a narrower gap. So a place that symmetry doesn't fix is usually taken from those bands, and is only rough.", "The change that spin–orbit coupling makes to the gap is from HSE06 made self-consistent with it.", "Coordinates of k are in the reciprocal axes of the conventional cell."], "structure": {"cell": {"a": 6.2, "b": 6.429, "c": 8.65, "alpha": 116.26, "beta": 93.67, "gamma": 99.36}, "sites": [["K", "1a", 0, 0, 0], ["Ta", "1b", 0, 0, 0.5], ["H", "2i", 0.4515, 0.5225, 0.7937], ["Cl", "2i", 0.0564, 0.7104, 0.2268], ["Cl", "2i", 0.1559, 0.8026, 0.6368], ["Cl", "2i", 0.3524, 0.2306, 0.5306], ["Cl", "2i", 0.5013, 0.7214, 0.9384]], "relaxed_in": "r²SCAN+rVV10", "starting_structure": "a calculated one from the Alexandria database"}, "values": {"band_gap_eV": 4.06, "gap_type": "indirect", "valence_top_at": "Γ", "conduction_bottom_at": "zone-boundary point k = (0.5, −0.5, 0)", "least_direct_gap_eV": 4.11, "least_direct_gap_at": "near k = (0.08, 0.48, −0.01)", "band_gap_with_spin_orbit_eV": 3.97, "least_direct_gap_with_spin_orbit_eV": 4.03}, "ground_state": {"method": "r²SCAN+rVV10", "program": "dft", "energy_above_hull_meV_per_atom": 20, "band_gap_eV": 3.2, "band_gap_with_spin_orbit_eV": 3.11, "magnetic_order": "none"}, "run_times": {"this_property": ["HSE06 single point with band energies, 2 runs (12 atoms): 14 s (12 k-points, bands at 2 k-points) and 18 s (18 k-points, bands at 12 k-points) on 16 vCPUs (Intel Xeon).", "HSE06+SOC single point with band energies (12 atoms, 12 k-points, bands at 2 k-points): 59 s on 16 vCPUs (Intel Xeon).", "Together these used 24 vCPU-minutes."]}}